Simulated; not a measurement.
{"formula": "Fe", "space_group": "Pm-3n", "property": "phonon-limited electrical resistivity", "method": {"name": "Harmonic phonons and their coupling to each spin's electrons by linear response in PBEsol, without spin–orbit coupling, and then the Boltzmann equation with the spins held in the ground state's order, whose result our own script scales to the converged plasma energies", "program": "dft", "known_error": "It leaves out magnons and disorder of the spins, and in our tests it gave 0.24 to 0.79 times the measured resistivities of seven magnets that are ordered at 300 K, and Fe's current a polarisation of 21%, against 77% measured in a film (arXiv:2412.20531)."}, "notes": ["The mesh of phonons stands for a supercell 13 Å wide.", "The current is shared between the spins by Ziman's formula, as if only phonons scattered, and no collision flipped a spin.", "Magnons and disorder of the spins are left out. They add to the resistivity and mix the two spins' currents, the more so the nearer the ordering temperature is, which isn't calculated here.", "A magnet's phonons are interpolated plainly, with no correction from the mesh for the Fermi surface, which can put λ a fifth or more off.", "These numbers are for spins that are held in order, which can itself make directions differ. If the real crystal orders only below 300 K, or not at all, then at 300 K its current isn't polarised, and any disordered moments may scatter more than the phonons do.", "It's in PBEsol since we don't run r²SCAN's linear response on magnets.", "The remaining notes are on the crystal's structure and ground state.", "r²SCAN can give a metal moments that are too large, or that the real one lacks, and can choose the wrong order."], "caution": "Some of these results are doubtful; see the notes after them.", "structure": {"cell": {"a": 4.58}, "sites": [["Fe", "2a", 0, 0, 0], ["Fe", "6c", 0.25, 0, 0.5]], "relaxed_in": "r²SCAN", "starting_structure": "a calculated one from the Alexandria database"}, "values": {"resistivity_300K_microohm_cm": 31, "current_weighted_mean_free_path_300K_nm": 6.6, "currents_spin_polarisation_towards_the_majority_percent": -17, "carriers_by_spin": {"majority": {"plasma_energy_eV": 2.1, "states_at_fermi_level_per_eV_per_atom": 0.55, "electron_phonon_coupling_lambda": 0.24, "transport_electron_phonon_coupling": 0.3}, "minority": {"plasma_energy_eV": 2.1, "states_at_fermi_level_per_eV_per_atom": 0.17, "electron_phonon_coupling_lambda": 0.2, "transport_electron_phonon_coupling": 0.19}}}, "measured": ["Measured on Fe (bcc, Im-3m): resistivity 10.1 μΩ cm.", "Measured on Fe (α, Im-3m): resistivity 10.1 μΩ cm (293 K).", "Measured on Fe (bcc, Im-3m): resistivity 9.8 μΩ cm."], "ground_state": {"method": "r²SCAN", "program": "dft", "energy_above_hull_meV_per_atom": 81, "magnetic_order": "ferromagnetic"}, "notes_on_the_results": {"notes": ["The values aren't for the structure given, but for the one to which it relaxes again in PBEsol, where its volume is 9.0% smaller. The moments within its atoms' spheres are 27% below the ground state's, and its net moment is 2.04 μB per formula unit, against the ground state's 2.69.", "Any mean free path isn't scaled to the converged plasma energies, and its convergence wasn't checked. With an eighth of the points on the mesh for the Fermi surface, the resistivity differs by 1%. For a spin that carries much of the current, the density of states on the mesh for the Fermi surface is 6% below the converged one, so λ is probably about as much too low. The phonons' own mesh wasn't refined. The phonons were calculated directly at none of the wavevectors that would double the primitive cell, so an instability there could be missed.", "In PBEsol the crystal relaxed again to a volume 9% smaller than the ground state's. So a difference from a value for the structure given may be partly the structure's.", "The remaining notes are on the crystal's structure and ground state.", "Another structure of this formula, a measured one (COD 9006587) in space group Im-3m, lies 81 meV per atom below the crystal."]}, "run_times": {"this_property": ["PBEsol single point, 2 runs (8 atoms, spin-polarised): 3 s (5×5×5 k-mesh) and 8 s (11×11×11 k-mesh) on 4 vCPUs (Intel Xeon).", "PBEsol relaxation (8 atoms, 500 k-points, spin-polarised, 6 steps): 9 s on 4 vCPUs (Intel Xeon).", "PBEsol DFPT electron–phonon coupling with its ground state and Boltzmann resistivity (8 atoms, 6×6×6 k-mesh, 3×3×3 q-mesh, 18×18×18 fine k- and q-mesh, spin-polarised): 10 min on 60 vCPUs (Intel Xeon).", "Together these used 10 vCPU-hours."]}}